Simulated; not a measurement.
{"material": "amorphous Ta₀.₆Zn₀.₄O₁.₆₃N₀.₁₈ on Ge", "family": "amorphous insulators on silicon, germanium and other cubic channels", "design": {"channel": "Ge", "host": "Ta", "guest": "Zn", "share": 0.4, "nitrogen": 0.1}, "what": "band alignment of amorphous Ta₀.₆Zn₀.₄O₁.₆₃N₀.₁₈ and Ge(001), as the mean of 10 stacks", "method": "A stack is periodic, with two abrupt interfaces on Ge(001), and has no native oxide, interlayer, hydrogen or fixed charge. The insulator has just enough extra anions to take the electrons of the faces' cut bonds. The insulator was melted and quenched between the faces by the learned potential PET-MAD, with every mass set to 25 u, under restraints that keep the channel whole, its back bonds free of anions, the anions apart and the film unpolarised. Then r²SCAN relaxed it for up to about eight steps at one k-point, with the channel's inner planes held, and lined up the two sides by the potentials at their atoms. The insulator's edges are medians over 6 cells of the glass alone, which PET-MAD quenched and r²SCAN relaxed. They are from PBE0 with 1/ε∞ of exact exchange, in one snapshot of PET-MAD's zero-point and 300 K vibrations. The channel's edges are HSE06's at r²SCAN's lattice, with the valence edge raised as spin–orbit coupling raises r²SCAN's. The code is our DFT code, but for the channel's lattice and spin–orbit shift and the glass's ε∞, which are VASP's. The optical permittivity is from r²SCAN in VASP.", "check_against_measurements": {"summary": "This method failed its check, against internal photoemission from one group on 12 channels and photoemission from seven groups on silicon. Between channels, a change in the insulator's conduction edge over the channel's valence edge was 0.68 eV off (root mean square), where 0.5 was allowed and predicting no change gives 0.70. A change of insulator was 0.69 eV off for electrons, against 0.64, and 0.87 for holes, against 0.92. Without silica, both were about twice as far off as predicting no change. Against internal photoemission, the conduction edges of insulators other than silica lay 0.5 eV too low on silicon, on average, and 0.5 eV too high on germanium. Barriers for holes were 0.7 eV too high on average, and Al₂O₃'s and HfO₂'s on silicon 0.9 to 2.3 eV too high. Nine of the alloy channels weren't compared, SiGe among them. The channel's gap, which the barrier for electrons subtracts, is unchecked, as are the density, the permittivity and the bonds.", "properties": {}}, "caveats": ["The potential feels no long-range field, and it sets where the ions near the interface end up, and so the interface's dipole. Melting eight pairs again in r²SCAN moved their mean barriers by up to 0.7 eV, and the standard errors leave that out.", "A stack has a gap if r²SCAN gives it over 0.3 eV at its one k-point. The others are averaged in, and the mean is unsound if they are the majority.", "By our own rule, a cell is partly crystallised if its cations' strongest Bragg peak is over half a perfect crystal's. Glassy ones have 0.15 to 0.4 of it, and some lie between.", "The hybrid's gaps of these glasses can miss those of real films by about 2 eV either way. Silica's is 9.9 eV against a measured 8.9 (Afanas'ev and Stesmans, 2000)."], "percent_of_stacks_with_a_gap": 90.0, "channel_gap_ev": 0.618, "values": {"electron_barrier_ev": 1.821, "hole_barrier_ev": 2.585, "insulator_gap_ev": 5.024, "density_g_cm3": 7.014, "optical_permittivity": 4.256}, "standard_errors_of_sampling": {"electron_barrier_ev": 0.109, "hole_barrier_ev": 0.12, "insulator_gap_ev": 0.114, "density_g_cm3": 0.083, "optical_permittivity": 0.067}, "standard_deviation_between_stacks_ev": 0.289, "with_the_glass_edges_from": {"r2scan": {"electron_barrier_ev": 1.168, "hole_barrier_ev": 1.729}, "hse06": {"electron_barrier_ev": 1.536, "hole_barrier_ev": 2.318}, "dielectric_dependent_pbe0_at_rest": {"electron_barrier_ev": 1.865, "hole_barrier_ev": 2.662}}, "partly_crystallised_but_counted_with_the_rest": {"stacks": "0 of 10", "cells_of_the_glass": "0 of 6"}, "definitions": "The barrier for holes is the channel's valence edge less the insulator's, and that for electrons is the insulator's conduction edge less the channel's. By our own rule, the glass's valence edge passes over one filled level for every 20 anions, which in oxides usually puts it 0.2 to 0.7 eV under the highest, and with nitrogen can put it further. Its conduction edge passes over up to as many empty levels that are spread over fewer than ten atoms.", "run_times": ["r²SCAN and HSE06 on the channel's crystal in our DFT code (8 atoms): 44 s on 16 vCPUs (Intel Xeon).", "melt, quench and vibrations of the glass with PET-MAD, 6 runs (107 atoms): 2,557 to 2,796 s each on 4 vCPUs (AMD EPYC).", "r²SCAN relaxation of the glass in our DFT code, 6 runs (107 atoms): 301 to 805 s each on 16 vCPUs (AMD EPYC, Intel Xeon).", "levels of the glass in our DFT code, once with HSE06 and twice with dielectric-dependent PBE0, 6 runs (107 atoms): 282 to 691 s each on 16 vCPUs (AMD EPYC, Intel Xeon).", "melt and quench of the insulator on the channel with PET-MAD, 10 runs (235 atoms): 1,018 to 1,513 s each on 16 vCPUs (AMD EPYC).", "r²SCAN relaxation of the stack in our DFT code, 10 runs (235 atoms): 242 to 558 s each on 16 vCPUs (AMD EPYC, Intel Xeon)."]}